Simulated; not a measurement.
{"fragment": "Hdmpd", "formula": "C7H12", "abbreviations": {"Hdmpd": "2,4-dimethyl-1,3-pentadiene, C7H12"}, "face": "Ru(10-15)", "about": "Part of a network of reactions for the thermal atomic layer deposition of Ru on itself. The slab was cut from the crystal at rev-vdW-DF2's lattice (a = 2.711, c = 4.276 Å), and is 7.2 Å thick, with its lowest 50% of atoms held. It has narrow (0001) terraces, between steps of both close-packed sorts. In rev-vdW-DF2's tests of this slab with Cl, CO and an adatom, a finer k-mesh than the energies' moved an energy of adsorption by up to 0.01 eV (0.6%), a wider cell (where the site was the same) by 0.01 eV (0.6%), and more held layers by 0.13 eV (7.0%), where the percentages are of those energies' mean size.", "method": "Plane-wave PAW DFT. rev-vdW-DF2 made the structures and vibrations, from starts that learned potentials proposed, and r²SCAN+rVV10, optB88-vdW and RPBE are single points on those structures. optB88-vdW is close kin to rev-vdW-DF2, so their agreement shows little, and RPBE has no dispersion, so it binds large fragments too weakly. A star marks what is adsorbed. Each fragment is alone in its cell on a clean face, where a film that grows is crowded and rough. Energies are electronic, with no zero-point energy unless they say so. The slab is Ru80, with its lowest 40 atoms held, in a cell of 1.35 nm² by 25 Å, with a dipole correction. Its k-mesh is 2×2 shifted for structures and 3×3 for energies, which are extrapolated from a Gaussian smearing of 0.2 eV. Each energy had a search for lower electronic states. rev-vdW-DF2's also tested for a magnet, and the other methods have spin only where it found one. Free molecules and solids were relaxed in rev-vdW-DF2 too, in cells and meshes of their own, and each method has one cutoff for them and the slab. Atoms count as bonded within 1.22 times the sum of their covalent radii plus 0.1 Å, and hollows of different stacking aren't told apart. Wavenumbers are with the slab held still, so by the reduced mass the stretch of a bond to one of its atoms is too low, by up to about half where that atom is much the lighter.", "search": "The learned potential PET-MAD relaxed 112 starts, which were made by docking it at random sites. It then tried 96 changes to the lowest. Another learned potential relaxed 144 more starts. DFT relaxed 5 of the proposed structures.", "known_errors": ["Against 9 binding energies of H, O and small molecules on Ru, Rh and Ir, derived from measurements, the mean absolute error was 0.33 eV (29% of the mean size) in rev-vdW-DF2, 0.49 (43%) in r²SCAN+rVV10, 0.33 (29%) in optB88-vdW and 0.29 (25%) in RPBE. In rev-vdW-DF2, all of them were too strong. RPBE's error is mostly that of NH₃ and two alkanes, which it binds too weakly or not at all. In rev-vdW-DF2, 7 differences between them of over 0.2 eV (0.61 on average) were 25% off, and 100% had the right sign. So rev-vdW-DF2 missed our pass mark (0.2 eV and 25%, with differences under 50% off and 85% right in sign). Trends between faces are barely tested. No measured case had a halogen, a precursor or a large ligand, or was on Mo or a compound.", "A random 75 early fragments were searched again, about three times as hard and from another seed. In rev-vdW-DF2 that found a state over 0.1 eV lower (3% of a mean formation energy) in 6 of them, by at most 0.8 eV. The larger ones among them had had about 50 to 65 starts on PET-MAD, where later ones have 112."], "first_starts_that_became_something_else_on_PET-MAD": {"CH3C(C)CHC(CH3)CH3* + 2 H*": 1, "CH3C(CH)CHC(CH3)CH3* + H*": 1}, "adsorption_energy_eV": {"reaction": "Hdmpd(g) → Hdmpd*", "rev-vdW-DF2": -3.23, "r²SCAN+rVV10": -3.68, "optB88-vdW": -3.18, "RPBE": -1.56, "range": "2.12 eV, 73% of their mean size (0.50 eV without RPBE)", "signs": "agree"}, "formation_energy_eV": {"reaction": "7 CH4(g) → Hdmpd* + 8 H2(g)", "rev-vdW-DF2": 3.17, "r²SCAN+rVV10": 3.53, "optB88-vdW": 3.17, "RPBE": 5.69, "range": "2.52 eV, 65% of their mean size (0.36 eV without RPBE)", "signs": "agree"}, "desorption": {"about": "Whole, by detailed balance with an ideal gas, assuming that every collision sticks with no barrier, on 15 sites a nm². It may react sooner. The adsorbate's atoms vibrate harmonically on a rigid slab, with imaginary modes and those under 50 cm⁻¹ raised to that, which understates the entropy of what is loosely bound.", "°C": [200, 300, 400], "rev-vdW-DF2_zero_point_change_on_adsorbing_eV": -0.01, "free_energy_of_adsorption_at_10_Pa_eV": {"rev-vdW-DF2": [-1.81, -1.51, -1.21], "r²SCAN+rVV10": [-2.25, -1.96, -1.66], "optB88-vdW": [-1.75, -1.45, -1.16], "RPBE": [-0.14, 0.16, 0.46]}, "log10_rate_constant_per_s": {"rev-vdW-DF2": [-15.3, -9.4, -5.2], "r²SCAN+rVV10": [-20.1, -13.3, -8.6], "optB88-vdW": [-14.7, -8.9, -4.8], "RPBE": [2.4, 5.3, 7.2], "range": [22.5, 18.6, 15.8], "range_without_RPBE": [5.4, 4.4, 3.8]}}, "in_rev-vdW-DF2": {"bonded": "C to 2 Ru (×2); C to 1 Ru (×2)", "bonds_to_the_slab_Å": {"C1–Ru(s)": [2.22, 2.45], "C4–Ru(s)": [2.14], "C9–Ru(s)": [2.42, 2.48], "C11–Ru(s)": [2.16]}, "own_bonds_Å": {"C1–C4": 1.46, "C4–C5": 1.51, "C4–C9": 1.46, "C9–C11": 1.45, "C11–C12": 1.52, "C11–C16": 1.52}, "bader_charge_e": -0.36, "bader_charges_e": {"C1": -0.23, "C4": -0.08, "C5": 0.04, "C9": -0.14, "C11": -0.1, "C12": 0.02, "C16": 0.03}, "work_function_eV": {"clean": 4.87, "with_it": 4.33}, "d_band_centre_of_the_bonded_atoms_when_clean_eV": -1.32, "largest_move_of_a_slab_atom_Å": 0.08, "wavenumbers_cm-1": "38 63 84 145 174 185 190 201 239 277 302 321 340 376 432 472 531 566 685 743 815 853 907 924 958 961 975 1001 1036 1037 1123 1226 1267 1318 1343 1351 1360 1381 1393 1400 1414 1418 1432 1437 1453 2812 2852 2888 2900 2920 2978 2989 2996 3010 3015 3040 3041", "poses_and_their_eV_above_it_on_the_structures_mesh": [["C to 2 Ru (×2); C to 1 Ru (×2)", 0.0], ["C to 2 Ru (×2); C to 1 Ru (×2)", 0.03], ["C to 1 Ru (×4)", 0.06], ["C to 2 Ru (×2); C to 1 Ru (×2)", 0.24]], "structure_Å": "C1 0.00 0.00 1.74; H2 0.37 0.99 2.09; H3 -1.08 -0.13 1.87; C4 0.89 -1.12 2.02; C5 2.25 -0.85 2.59; H6 3.04 -1.46 2.14; H7 2.26 -1.03 3.68; H8 2.53 0.20 2.42; C9 0.28 -2.44 1.88; H10 -0.82 -2.41 1.82; C11 0.81 -3.78 2.07; C12 -0.23 -4.81 2.48; H13 -0.39 -4.78 3.58; H14 -1.20 -4.65 1.99; H15 0.10 -5.84 2.23; C16 2.15 -4.03 2.74; H17 2.11 -3.76 3.81; H18 2.98 -3.48 2.28; H19 2.40 -5.10 2.67; Ru(s) 0.33 1.58 -0.11; Ru(s) 0.61 -1.08 -0.10; Ru(s) 0.95 -3.80 -0.08"}, "run_times": ["a search for a fragment's poses with the learned potential PET-MAD (99 atoms): 740 s on 16 vCPUs (AMD EPYC).", "relaxations with a learned potential, and not DFT (99 atoms): 23 s on one shared H100.", "rev-vdW-DF2 relaxation of a slab, 6 runs (80 to 99 atoms): 45 to 830 s each on 16 vCPUs (AMD EPYC, Intel Xeon).", "rev-vdW-DF2 single point on a slab, with a search for lower electronic states, 3 runs (80 to 99 atoms): 31 to 1,861 s each on 16 vCPUs (AMD EPYC, Intel Xeon).", "r²SCAN+rVV10 single point on a slab, with a search for lower electronic states, 2 runs (80 to 99 atoms): 170 to 240 s each on 16 vCPUs (AMD EPYC).", "optB88-vdW single point on a slab, with a search for lower electronic states, 2 runs (80 to 99 atoms): 45 to 133 s each on 16 vCPUs (AMD EPYC).", "RPBE single point on a slab, with a search for lower electronic states, 2 runs (80 to 99 atoms): 39 to 136 s each on 16 vCPUs (AMD EPYC, Intel Xeon).", "rev-vdW-DF2 force constants of an adsorbate by finite differences in the DFT code, 4 runs (99 atoms): 528 to 1,354 s each on 16 vCPUs (AMD EPYC, Intel Xeon)."]}